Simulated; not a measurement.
{"property": "hyperfine couplings of a paramagnetic defect, as ESR and ENDOR would see them", "host": "α-quartz SiO₂", "formula": "SiO2", "defect": "Hf on a site of Si next to S on a site of O", "symbol": "Hf_Si–S_O", "charge": 3, "spin_S": "1/2", "method": "Every coupling is calculated by DFT, and not measured, in the plane-wave PAW program VASP 6.6.1 (a patched build), with the tensors as in Szász, Hornos, Marsman and Gali (Phys. Rev. B 88, 075202). Each is under its method's name: the screened hybrid HSE06; DD-PBE0, an unscreened hybrid with a share of 1/ε∞ = 0.417 of exact exchange (with ε∞ from r²SCAN in our DFT code); the meta-GGA r²SCAN; or the GGA PBEsol. With less exact exchange a trapped carrier tends to spread further. The cell has 144 sites, on r²SCAN's lattice from our DFT code, with the Γ point alone, a cutoff of 400 eV and the PAW files Hf_sv, O, S_GW and Si_GW. The starting structure and the spin came from an earlier search over sites, shapes and spins, in r²SCAN and HSE06 in our DFT code. HSE06 relaxed it at that spin, aiming at forces under 0.05 eV/Å. Each method was then made self-consistent at that one structure and spin, from HSE06's orbitals. The contact term includes VASP's perturbative term for the core's polarisation at O, which VASP finds with a GGA's potential in every method. It leaves out the frozen core's polarisation at Hf, S and Si. No quadrupole coupling is given for Hf, as the field gradient there depends too much on the PAW file or on spin–orbit coupling. The calculation is scalar-relativistic, with no spin–orbit coupling, and so has no g shift and no orbital term. It has no vibrations either. Nuclear spins, moments and abundances are from EasySpin's table, after Stone (IAEA INDC(NDS)-0658 and 0650).", "lab_check": "For nuclei other than transition-metal guests' own, the method passed its check against 73 measured couplings of 45 centres: HSE06's median error in a coupling's size was 7%, with 65 within 30%. DD-PBE0's was 7%, r²SCAN's 10% and PBEsol's 19%. HSE06's median error in 16 measured quadrupole couplings' sizes was 8%, and 58 of 71 centres had the point group of their source's model. Signs weren't checked, and many of the measured values were read from abstracts or from others' tables. Another 8 measured centres have no finished calculation.", "known_error": "In tests in HSE06 on a few centres, the largest coupling of the atom with the most spin changed by up to 7% in a cell twice as large (5 centres, in SiC, AlN, Si₃N₄ and HfO₂), by up to 3% with a higher cutoff and finer grids (9 centres), and by under 1% when relaxed further (10). In the first two of those tests, weaker couplings changed by up to 11% and 6%. All of those were at the Γ point. For five more centres in smaller cells of InGaZnO₄, In₂O₃ and ZnO, three of them at a mean-value point, the higher cutoff and finer grids changed none by over 4%. In narrower gaps the spin reaches further, and the errors are larger: for Se⁺ in Si, in PBEsol, 512 sites on a mesh changed the nearest Si's coupling by about 20%, and a weaker one by over a factor of two. Each PAW file was tested on a few small radicals or free ions, against all-electron X2C in PySCF in the same functional, with the coupling's operator by our own code. Each isotope below has VASP's error in a for the worst test with s-like spin, and for the worst with pure p or d spin, whose a comes from polarisation alone, where there was such a test. Those errors are percentages of the all-electron HSE06 value, and a positive one lies on the side away from zero. With p or d spin, much of r²SCAN's and PBEsol's difference from HSE06 in a is this error in the core's treatment, so b and the atoms' spins compare the functionals more fairly. The field gradients weren't tested in that way. Quadrupole couplings of B, Zn, Ga, Ge and In may be somewhat off. Searching 61 defects again, with three times the random moves, found a lower state at 7 of their 183 stable charges (4%).", "definitions": "Couplings are for H = S·A·I, with the state's whole spin S, and include the sign of the isotope's magnetic moment. The isotropic part a is the contact term. The axial part b is half of the dipolar principal value of largest size, so an axial tensor has a + 2b along its axis and a − b across it. At g = 2, 28.0 MHz splits a line by 1 mT. Vzz is the electric field gradient's principal value of largest size, and η is |Vxx − Vyy|/|Vzz|. In the methods other than HSE06, b and Vzz are from the principal values whose axes lie nearest to HSE06's. An atom's spin is the net spin, in electrons, of all the space that is nearer to it than to any other atom, so a vacancy's is shared among its neighbours. The parts by angular momentum are those within its PAW sphere, which misses much of a diffuse orbital and can take in some of a neighbour's. Places are in Å from the defect's middle. They and the axes are in the Cartesian frame of the primitive cell below. A small v is a vacancy.", "structure_in_HSE06": {"in_words": "One Hf lies between the sites, with 6 O at 1.89 to 2.56 Å. One S lies between the sites, with 1 O at 1.58 Å and 1 Si at 2.34 Å. A 4-fold site of Si is empty, 2.18 Å from the Hf and 1.69 Å from the S. Those two atoms are 3.84 Å apart.", "atoms_as_element_x_y_z_spin": ["Hf 0.95 1.64 0.66 0.00", "S -0.91 -1.42 -0.73 0.72", "O -1.00 -1.26 0.84 0.17", "O 1.60 -0.15 0.60 0.01", "O -0.49 1.47 -0.55 0.02", "O 2.42 2.66 -0.62 0.00", "O 1.39 3.74 1.25 0.00", "O -0.30 2.44 2.36 0.00", "O -1.95 0.55 2.60 0.00"]}, "spin_on_all_atoms_by_element": {"HSE06": {"Hf": 0.0, "O": 0.27, "S": 0.72, "Si": 0.0}, "DD-PBE0": {"Hf": 0.0, "O": 0.25, "S": 0.75, "Si": 0.0}, "r²SCAN": {"Hf": 0.0, "O": 0.29, "S": 0.7, "Si": 0.0}, "PBEsol": {"Hf": 0.0, "O": 0.32, "S": 0.67, "Si": 0.01}}, "isotopes": {"³³S": {"I": "3/2", "γ/2π_MHz/T": 3.272, "Q_barn": -0.0678, "natural_abundance_percent": 0.76, "tests_on_radicals": {"with s-like spin": {"all_electron_a_in_HSE06_MHz": 230, "VASP's_error_percent": {"HSE06": 1, "r²SCAN": -3, "PBEsol": 3}}, "with pure p spin": {"all_electron_a_in_HSE06_MHz": 34.3, "VASP's_error_percent": {"HSE06": -1, "r²SCAN": -18, "PBEsol": 18}}, "VASP's_error_in_b_in_HSE06_percent": 0}}, "¹⁷⁷Hf": {"I": "7/2", "γ/2π_MHz/T": 1.728, "Q_barn": 3.37, "natural_abundance_percent": 18.6, "tests_on_radicals": {"with pure d spin": "none", "with s-like spin": {"all_electron_a_in_HSE06_MHz": 511, "VASP's_error_percent": {"HSE06": 10, "r²SCAN": 10, "PBEsol": 12}}, "VASP's_error_in_b_in_HSE06_percent": -7}}, "¹⁷O": {"I": "5/2", "γ/2π_MHz/T": -5.774, "Q_barn": -0.0256, "natural_abundance_percent": 0.038, "tests_on_radicals": {"with s-like spin": {"all_electron_a_in_HSE06_MHz": -275, "VASP's_error_percent": {"HSE06": 3, "r²SCAN": 15, "PBEsol": 6}}, "with pure p spin": {"all_electron_a_in_HSE06_MHz": -58.8, "VASP's_error_percent": {"HSE06": 5, "r²SCAN": 69, "PBEsol": 19}}, "VASP's_error_in_b_in_HSE06_percent": 2}}, "²⁹Si": {"I": "1/2", "γ/2π_MHz/T": -8.465, "natural_abundance_percent": 4.6832, "tests_on_radicals": {"with s-like spin": {"all_electron_a_in_HSE06_MHz": -416, "VASP's_error_percent": {"HSE06": 1, "r²SCAN": -5, "PBEsol": 2}}, "with pure p spin": {"all_electron_a_in_HSE06_MHz": -145, "VASP's_error_percent": {"HSE06": 3, "r²SCAN": -15, "PBEsol": 8}}, "VASP's_error_in_b_in_HSE06_percent": -1}}}, "about_the_shells": "No symmetry was imposed on the runs. The approximate point group has those of the crystal's operations that keep the nearby atoms within 0.07 Å (0.2 Å in a flexible network, if its bonds match), and the main spins and their couplings within 15%, in HSE06 or on a mesh if one was run. Spins and tensors are averaged over it, since the supercell and its k-point often have less symmetry than the defect. Where they split like nuclei by more than that, the group found is too low. A shell is the nuclei of one element that lie about as far from the defect's middle and whose principal values match within about 5% of the largest, by symmetry or by chance. Its values are their mean, and its place, neighbours and axis are those of one of them. Only the defect's own atoms, those with the most spin and the most strongly coupled are given, and none that lies nearly as close to the defect's image in the next cell. The values are for one frozen structure, whose spin can be gathered on fewer atoms than ESR finds. A real centre that hops or tunnels between like distortions shows their average, and one on another of the host's sites may differ.", "approximate_point_group": "C1", "shells": [{"nucleus": "³³S", "count": 1, "role": "the defect's own and the one with the most spin in HSE06", "place_Å": "-0.91 -1.42 -0.73", "neighbours": "1 O at 1.58 Å and 1 Si at 2.34 Å", "spin_on_each_atom": {"HSE06": 0.723, "DD-PBE0": 0.75, "r²SCAN": 0.704, "PBEsol": 0.666}, "spin_in_its_sphere_in_HSE06": {"s": 0.018, "p": 0.465, "d": 0.006}, "isotropic_a_MHz": {"HSE06": 35.1, "DD-PBE0": 49.0, "r²SCAN": 72.9, "PBEsol": 22.2}, "axial_b_MHz": {"HSE06": 80.6, "DD-PBE0": 83.6, "r²SCAN": 78.4, "PBEsol": 73.5}, "principal_values_in_HSE06_MHz": [196, -48.7, -42.3], "axis_of_b_in_HSE06": "0.50 0.87 -0.04", "quadrupole_coupling_eQVzz/h_MHz": {"HSE06": 37.1, "DD-PBE0": 38.4, "r²SCAN": 35.9, "PBEsol": 34.0}, "η_in_HSE06": 0.99}, {"nucleus": "¹⁷⁷Hf", "count": 1, "role": "the defect's own", "place_Å": "0.95 1.64 0.66", "from_the_nearest_atom_with_the_most_spin_Å": 3.84, "neighbours": "6 O at 1.89 to 2.56 Å", "spin_on_each_atom": {"HSE06": 0.002, "DD-PBE0": 0.002, "r²SCAN": 0.002, "PBEsol": 0.003}, "spin_in_its_sphere_in_HSE06": {"d": 0.002}, "isotropic_a_MHz": {"HSE06": -0.9, "DD-PBE0": -0.84, "r²SCAN": -1.04, "PBEsol": -0.86}, "axial_b_MHz": {"HSE06": 0.19, "DD-PBE0": 0.17, "r²SCAN": 0.2, "PBEsol": 0.26}, "principal_values_in_HSE06_MHz": [-1.21, -0.96, -0.52], "axis_of_b_in_HSE06": "0.01 1.00 -0.09"}, {"nucleus": "¹⁷O", "count": 1, "place_Å": "-1.00 -1.26 0.84", "from_the_nearest_atom_with_the_most_spin_Å": 1.58, "neighbours": "1 S at 1.58 Å and 1 Si at 1.74 Å", "spin_on_each_atom": {"HSE06": 0.169, "DD-PBE0": 0.16, "r²SCAN": 0.175, "PBEsol": 0.18}, "spin_in_its_sphere_in_HSE06": {"s": 0.004, "p": 0.142}, "isotropic_a_MHz": {"HSE06": -20.8, "DD-PBE0": -27.3, "r²SCAN": -30.2, "PBEsol": -9.64}, "core's_part_of_a_in_HSE06_MHz": 25.5, "axial_b_MHz": {"HSE06": -30.9, "DD-PBE0": -29.8, "r²SCAN": -30.6, "PBEsol": -31.1}, "principal_values_in_HSE06_MHz": [-82.7, 10.5, 9.7], "axis_of_b_in_HSE06": "0.45 0.89 -0.03", "quadrupole_coupling_eQVzz/h_MHz": {"HSE06": -9.68, "DD-PBE0": -9.99, "r²SCAN": -9.61, "PBEsol": -9.03}, "η_in_HSE06": 0.19}, {"nucleus": "¹⁷O", "count": 1, "place_Å": "-3.04 -3.21 -0.64", "from_the_nearest_atom_with_the_most_spin_Å": 2.78, "neighbours": "2 Si at 1.62 to 1.63 Å", "spin_on_each_atom": {"HSE06": 0.038, "DD-PBE0": 0.034, "r²SCAN": 0.044, "PBEsol": 0.049}, "spin_in_its_sphere_in_HSE06": {"s": 0.002, "p": 0.027}, "isotropic_a_MHz": {"HSE06": -18.4, "DD-PBE0": -19.3, "r²SCAN": -21.3, "PBEsol": -16.8}, "core's_part_of_a_in_HSE06_MHz": 4.3, "axial_b_MHz": {"HSE06": -5.77, "DD-PBE0": -5.14, "r²SCAN": -6.86, "PBEsol": -7.25}, "principal_values_in_HSE06_MHz": [-30.0, -12.7, -12.6], "axis_of_b_in_HSE06": "0.84 0.53 -0.12", "quadrupole_coupling_eQVzz/h_MHz": {"HSE06": -5.3, "DD-PBE0": -5.42, "r²SCAN": -5.01, "PBEsol": -4.91}, "η_in_HSE06": 0.27}, {"nucleus": "²⁹Si", "count": 1, "place_Å": "0.94 -2.59 -1.57", "from_the_nearest_atom_with_the_most_spin_Å": 2.34, "neighbours": "3 O at 1.59 Å and 1 S at 2.34 Å", "spin_on_each_atom": {"HSE06": 0.0, "DD-PBE0": -0.002, "r²SCAN": -0.003, "PBEsol": 0.002}, "spin_in_its_sphere_in_HSE06": {"s": -0.002, "p": -0.004}, "isotropic_a_MHz": {"HSE06": 20.0, "DD-PBE0": 21.0, "r²SCAN": 23.8, "PBEsol": 19.4}, "axial_b_MHz": {"HSE06": 0.7, "DD-PBE0": 0.82, "r²SCAN": 0.93, "PBEsol": 0.54}, "principal_values_in_HSE06_MHz": [21.4, 19.6, 19.0], "axis_of_b_in_HSE06": "0.64 -0.61 -0.46"}, {"nucleus": "¹⁷O", "count": 1, "place_Å": "-0.49 1.47 -0.55", "from_the_nearest_atom_with_the_most_spin_Å": 2.93, "neighbours": "1 Si at 1.66 Å and 1 Hf at 1.89 Å", "spin_on_each_atom": {"HSE06": 0.02, "DD-PBE0": 0.019, "r²SCAN": 0.022, "PBEsol": 0.024}, "spin_in_its_sphere_in_HSE06": {"s": 0.001, "p": 0.011}, "isotropic_a_MHz": {"HSE06": -7.26, "DD-PBE0": -7.82, "r²SCAN": -8.85, "PBEsol": -6.39}, "core's_part_of_a_in_HSE06_MHz": 1.73, "axial_b_MHz": {"HSE06": -2.52, "DD-PBE0": -2.4, "r²SCAN": -2.9, "PBEsol": -2.81}, "principal_values_in_HSE06_MHz": [-12.3, -4.76, -4.71], "axis_of_b_in_HSE06": "-0.11 0.95 0.30", "quadrupole_coupling_eQVzz/h_MHz": {"HSE06": -3.07, "DD-PBE0": -3.17, "r²SCAN": -2.81, "PBEsol": -2.74}, "η_in_HSE06": 0.22}, {"nucleus": "¹⁷O", "count": 1, "place_Å": "0.15 -3.67 -2.44", "from_the_nearest_atom_with_the_most_spin_Å": 3.01, "neighbours": "2 Si at 1.59 to 1.64 Å", "spin_on_each_atom": {"HSE06": 0.011, "DD-PBE0": 0.01, "r²SCAN": 0.013, "PBEsol": 0.015}, "spin_in_its_sphere_in_HSE06": {"s": 0.001, "p": 0.007}, "isotropic_a_MHz": {"HSE06": -5.9, "DD-PBE0": -5.66, "r²SCAN": -6.8, "PBEsol": -6.27}, "core's_part_of_a_in_HSE06_MHz": 1.12, "axial_b_MHz": {"HSE06": -1.84, "DD-PBE0": -1.63, "r²SCAN": -2.23, "PBEsol": -2.37}, "principal_values_in_HSE06_MHz": [-9.59, -4.14, -3.97], "axis_of_b_in_HSE06": "0.72 -0.35 -0.60", "quadrupole_coupling_eQVzz/h_MHz": {"HSE06": -5.94, "DD-PBE0": -6.06, "r²SCAN": -5.65, "PBEsol": -5.57}, "η_in_HSE06": 0.21}, {"nucleus": "¹⁷O", "count": 1, "place_Å": "-2.84 -1.94 2.60", "from_the_nearest_atom_with_the_most_spin_Å": 3.89, "neighbours": "2 Si at 1.59 to 1.64 Å", "spin_on_each_atom": {"HSE06": 0.003, "DD-PBE0": 0.003, "r²SCAN": 0.004, "PBEsol": 0.006}, "spin_in_its_sphere_in_HSE06": {"p": 0.003}, "isotropic_a_MHz": {"HSE06": -3.16, "DD-PBE0": -2.67, "r²SCAN": -3.93, "PBEsol": -4.12}, "core's_part_of_a_in_HSE06_MHz": 0.38, "axial_b_MHz": {"HSE06": -0.71, "DD-PBE0": -0.59, "r²SCAN": -0.86, "PBEsol": -1.03}, "principal_values_in_HSE06_MHz": [-4.58, -2.5, -2.4], "axis_of_b_in_HSE06": "-0.64 0.19 0.74", "quadrupole_coupling_eQVzz/h_MHz": {"HSE06": -5.7, "DD-PBE0": -5.79, "r²SCAN": -5.45, "PBEsol": -5.42}, "η_in_HSE06": 0.21}], "agreement_between_methods": {"about": "Each is against HSE06. The overlap is 1 − Σ|s − s′|/Σ(|s| + |s′|) over all atoms, and is 1 where their spins are the same. The counts and the mean are over the shells above that have a principal value of 5 MHz or more in HSE06, and the mean is of the changes' sizes, in the principal value whose axis lies nearest to that of HSE06's largest.", "DD-PBE0": {"overlap_of_the_atoms'_spins": 0.97, "shells_with_the_same_sign_of_a": "6 of 6", "same_strongest_shell": true, "mean_change_in_the_largest_principal_value_percent": 5}, "r²SCAN": {"overlap_of_the_atoms'_spins": 0.98, "shells_with_the_same_sign_of_a": "6 of 6", "same_strongest_shell": true, "mean_change_in_the_largest_principal_value_percent": 17}, "PBEsol": {"overlap_of_the_atoms'_spins": 0.94, "shells_with_the_same_sign_of_a": "6 of 6", "same_strongest_shell": true, "mean_change_in_the_largest_principal_value_percent": 9}}, "host_crystal": {"space_group": "P3_221", "primitive_cell_Å": ["4.9192 0.0000 0.0000", "-2.4596 4.2602 0.0000", "0.0000 0.0000 5.4160"], "supercell_matrix": [[-2, 1, 0], [-2, -3, 0], [2, 1, 2]], "nearest_image_Å": 13}, "run_times": ["a rough start in PBEsol or PBEsol+U, an HSE06 relaxation, and the couplings in HSE06 and then in the three other methods, in VASP (144 atoms): 4,380 s on 16 vCPUs (AMD EPYC)."]}